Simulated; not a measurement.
{"formula": "Y2CoIr4P3", "space_group": "P-4m2", "property": "magnetic ground state among collinear orders", "method": {"name": "r²SCAN", "program": "dft", "known_error": "On metals of V to Ni other than oxides and halides in our tests, it told rightly whether a magnet has a net moment or is an antiferromagnet in 82 of 96, made strong magnets' net moments 14% too large on average, and gave moments to 13 of 22 that have no magnetic order. Its competing phases and elements may have used any of our builds. Put on one zero, their energies agreed within 0.13 meV per atom in nine of ten, but about one magnetic run in fifty ended in another state."}, "notes": ["The moments are spins alone, and a site's is that within a sphere whose radius is about 0.4 of its atom's shortest bond.", "A label such as Ir3 counts that element's sites, in the structure's order.", "The values with spin–orbit coupling rest on a further run, with no atom moved and the spins started along c. All the others leave it out.", "r²SCAN puts the magnetic metals Cr, Fe and Co too low in energy beside many of their compounds, so one that has been made can seem unstable, most of all where that element is among its competing phases.", "Plain r²SCAN's moments in the antiferromagnetic metals that we tested were about right where the measured ones are large, but 1 to 2 μB too high where those are about 2 μB or less. Plain r²SCAN also gives moments, small or large, to many metals that have no magnetic order."], "caution": "Some of these results are doubtful; see the notes after them.", "structure": {"cell": {"a": 4.032, "c": 9.804}, "sites": [["Y", "2g", 0, 0.5, 0.2458], ["Co", "1a", 0, 0, 0], ["Ir", "1c", 0.5, 0.5, 0.5], ["Ir", "1d", 0, 0, 0.5], ["Ir", "2g", 0, 0.5, 0.8699], ["P", "1b", 0.5, 0.5, 0], ["P", "2g", 0, 0.5, 0.6385]], "relaxed_in": "r²SCAN", "starting_structure": "a calculated one from the Alexandria database"}, "values": {"magnetic_order": "antiferromagnetic", "kind_of_order_is_decided_in_this_method": false, "net_moment_μB_per_formula_unit": 0.0, "site_moments_μB": {"Co": [1.72, -1.72], "Ir3": [0.13, -0.13]}, "with_spin_orbit": {"sizes_of_spin_moments_μB": {"Co": 1.66}}, "without_it_on_the_same_k_points": {"sizes_of_spin_moments_μB": {"Co": 1.67}}, "list_of_orders": [{"order": "parallel spins", "energy_meV_per_magnetic_atom": 0}, {"order": "the ground state's order (spins opposed in none of the Co–Co pairs at 4.03 Å and all at 9.80 Å)", "energy_meV_per_magnetic_atom": 1.9}, {"order": "spins opposed in 1/4 of the Co–Co pairs at 4.03 Å and none at 9.80 Å", "energy_meV_per_magnetic_atom": 43}, {"order": "spins opposed in half of the Co–Co pairs at 4.03 Å and none at 9.80 Å", "energy_meV_per_magnetic_atom": 67}, {"order": "spins opposed in all of the Co–Co pairs at 4.03 Å and none at 9.80 Å (1.3 μB on Co)", "energy_meV_per_magnetic_atom": 152}]}, "ground_state": {"method": "r²SCAN", "program": "dft", "energy_above_hull_meV_per_atom": 66}, "notes_on_the_results": {"notes": ["By their coarse meshes of k-points, the list's energies can be several meV off.", "The magnetic order is undecided, since the lowest states are too close to rank with confidence. One of them has a net moment of 1.7 μB per formula unit, and the values are for another. Spins are parallel out to 9.01 Å, and opposed in all of the Co–Co pairs at 9.80 Å and in all at 10.60 Å. The spins form alternating (001) layers, 9.8 Å apart.", "This is the lowest state found from eight collinear starts. The list's distances and energies, per Co, are from rougher runs with fewer k-points, on the structure relaxed from parallel spins. With the two compared states relaxed and with the full k-points, this state lies 0.9 meV per Co below parallel spins. The list leaves out further states, from +96 up."]}}